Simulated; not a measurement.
{"formula": "Ag7ZnGa2Sn2", "space_group": "Cmmm", "property": "electric field gradients and quadrupole couplings", "method": {"name": "r²SCAN", "program": "dft", "known_error": "In our tests on 74 crystals, 83 quadrupole couplings of various elements lay typically 10% from the measured ones, and within 25% four times in five, though small ones can be far off."}, "notes": ["Spin–orbit coupling is left out, which can move the gradients at and beside Sn. In our tests it moved some heavy elements' by next to nothing, and Bi's in Bi₂Se₃ by over half.", "The remaining notes are on the crystal's structure and ground state.", "r²SCAN puts grey tin, the reference for Sn, about 0.1 eV per atom too far below white tin, the metal (against the real difference in Mehl et al., arXiv:2010.07168). So a metal's formation energy can be about 0.1 eV too high for each Sn atom, as our fit to measured intermetallics also finds, with a wide scatter. That changes its energy above the hull only where elemental Sn is a competing phase."], "caution": "Some of these results are doubtful; see the notes after them.", "values": {"sites": null}, "structure": {"cell": {"a": 5.846, "b": 5.872, "c": 13.072}, "sites": [["Ag", "2a", 0, 0, 0], ["Ag", "4h", 0.2396, 0, 0.5], ["Ag", "8m", 0.25, 0.25, 0.1504], ["Zn", "2b", 0.5, 0, 0], ["Ga", "4k", 0, 0, 0.3147], ["Sn", "4l", 0, 0.5, 0.3161]], "relaxed_in": "r²SCAN", "starting_structure": "a calculated one from the Alexandria database"}, "ground_state": {"method": "r²SCAN", "program": "dft", "energy_above_hull_meV_per_atom": 101, "magnetic_order": "none"}, "notes_on_the_results": {"notes": ["The gradients are for atoms at rest. Vzz is the tensor's principal value of largest size, in 10²¹ V/m², and η its asymmetry. C_Q is the size of eQVzz/h, for ⁶⁹Ga, which has spin 3/2 and Q = +171 mb (Stone, IAEA, INDC(NDS)-0833, 2021). A site's number counts its element's sites in the structure's order. None is given as a value, since a gradient at Ga didn't settle.", "The gradient at Ga didn't settle, since its Vzz of about +0.27 changes by 0.13 on a coarser mesh of k-points.", "Vzz at other sites: Ag1 −2.39, Ag2 +6.53, Ag3 −1.57, Zn +0.18, Sn −2.05. Vzz at Zn is unsure, since it changes much with the k-points.", "At another element's site that isn't called unsure, a coarser mesh of k-points may change the gradient by up to a quarter, or by 0.04 × 10²¹ V/m² where it is small.", "The remaining notes are on the crystal's structure and ground state.", "The crystal's relaxation began in space group C2/m with 12 atoms in the primitive cell, and ended within 0.03 Å of the higher symmetry of space group Cmmm."]}, "run_times": {"this_property": ["r²SCAN single point with electric field gradients, 2 runs (12 atoms): 16 s (864 k-points) and 33 s (392 k-points) on 16 vCPUs."]}}